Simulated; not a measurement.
{"formula": "CaCu2O2", "space_group": "I4_1/amd", "property": "electronic permittivity and Born charges", "method": {"name": "HSE06 perturbation theory, with the ions held, on the structure from r²SCAN", "program": "dft", "known_error": "In our tests of HSE06 on 19 crystals without moments, the electronic permittivity was typically 2% from the measured one, and at worst 35% too low."}, "notes": ["Those differ slightly, which adds to the error of any difference between the runs, and can by itself fail a check.", "The indices and the reflectance, at normal incidence, hold well below the gap and above the vibrations, and the polarisability is by Clausius and Mossotti's relation. A single permittivity is a mean over directions, and the single index and the reflectance follow from the mean electronic permittivity. The principal indices are listed lowest first, and the birefringence is their spread.", "Tensors have x along a and y in the plane of a and b, and a Born tensor is that of the atom at its site's listed position, with a row for each direction of the field.", "The structure's stability wasn't tested in HSE06.", "The remaining notes are on the crystal's structure and ground state.", "r²SCAN binds monovalent Cu in oxides too weakly against divalent Cu and the metal, by about 0.1 eV for each Cu atom in our test against measurement. So it makes Cu₂O unstable against CuO and Cu, though the real one is stable.", "r²SCAN puts Cu's and Ag's filled d levels too high, so such a compound's gap is typically 0.8 to 1.5 eV too narrow, and can close."], "caution": "Some of these results are doubtful; see the notes after them.", "values": {"electronic_permittivity": 5.09, "refractive_index": 2.26, "principal_refractive_indices": [2.204, 2.283, 2.283], "birefringence": 0.079, "reflectance_below_the_gap": 0.149, "electronic_polarisability_Å3_per_formula_unit": 8.99, "electronic_permittivity_tensor": [[5.21, 0, 0], [0, 5.21, 0], [0, 0, 4.86]], "born_charges_e": [{"site": "Ca", "mean": 2.66, "tensor": [[2.58, 0, 0], [0, 2.58, 0], [0, 0, 2.8]]}, {"site": "Cu", "mean": 0.7, "tensor": [[0.25, 0, 0], [0, 1.06, 0.45], [0, 0.29, 0.8]]}, {"site": "O", "mean": -2.03, "tensor": [[-2.26, 0, 0], [0, -1.63, 0], [0, 0, -2.2]]}]}, "structure": {"origin_choice": 2, "cell": {"a": 5.247, "c": 9.484}, "sites": [["Ca", "4a", 0, 0.75, 0.125], ["Cu", "8d", 0, 0, 0.5], ["O", "8e", 0, 0.25, 0.1141]], "relaxed_in": "r²SCAN", "starting_structure": "a calculated one from the Materials Project"}, "ground_state": {"method": "r²SCAN", "program": "dft", "energy_above_hull_meV_per_atom": 71, "magnetic_order": "none"}, "notes_on_the_results": {"notes": ["The field's k-mesh was a little too coarse. So HSE06's response is corrected by two thirds of the change that r²SCAN shows from that mesh to a converged one, since HSE06's electronic permittivity changed by about that share in our tests. Uncorrected, the mean electronic permittivity is 4.98."]}, "run_times": {"this_property": ["HSE06 single point (10 atoms, 32 k-points): 8 s on 16 vCPUs (AMD EPYC).", "HSE06 DFPT permittivity and Born charges with their ground state (10 atoms, 32 k-points): 3.3 min on 16 vCPUs (AMD EPYC).", "r²SCAN DFPT permittivity and Born charges with their ground state (10 atoms, 32 k-points): 62 s on 4 vCPUs (AMD EPYC).", "r²SCAN DFPT permittivity and Born charges with their ground state (10 atoms, 5×5×5 k-mesh, further k-points of its own for the field's response): 19 s on 16 vCPUs (AMD EPYC).", "Together these used 64 vCPU-minutes."]}}